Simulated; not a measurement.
{"material": "amorphous SiO₂/largely crystalline HfO₂ with an oxide layer of 75% Y and 25% B", "family": "dipole layers between amorphous silica and largely crystalline hafnia", "design": {"dopant": "Y", "codopant": "B", "share": 25}, "added_cations_1e14_per_cm2": {"B": 1.81, "Y": 5.44}, "method": "Learned potentials made this structure. NEP89 quenched the two films, and PET-MAD relaxed them, and then, with every mass set to 25 u, melted the middle of the stack at 5000 K, held it at 3200 K for 4.5 ps, cooled it to 1400 K in 9 ps and then to 100 K, and relaxed it. r²SCAN at 500 eV (PAW, Γ point, dipole correction) then relaxed it for up to 12 steps, towards 0.12 eV/Å. Atoms tagged 0 stayed where the potentials put them, and those tagged 2 moved as one body. The undoped stacks' and crystalline oxides' values were calculated beforehand in the DFT code, with the same PAW files. A threshold shift is the vacuum step of a blank, which is the same stack with a layer of HfO₂, less this stack's.", "check_against_measurements": "This method missed its check: for six elements, differences between mean shifts were 0.32 V off, where 0.25 was allowed and predicting no change gives 0.44. That supports a large change's direction, and not its size. The other quantities are unchecked. No measured shift was compared for B. Measured with Y alone, in other stacks: −0.14 V for 0.1 nm of its oxide, and −0.22 V for 0.7 nm (Zheng et al., IEEE Transactions on Electron Devices, 2022).", "limits": "There is no silicon channel, gate metal or fixed charge, and the layer was put at the interface by hand. The potentials have no explicit long-range electrostatics. PET-MAD's energies favour large dipoles more than r²SCAN's do, so it probably exaggerates differences between layers. The slab's free faces can set its gap. The melt's height is fixed by an assumed volume for each oxide, which the added thickness mostly repeats.", "note": "This is one small glass. Its step scatters from glass to glass by 0.6 to 1.2 V, depending on the layer, so only the mean of many is a prediction. A state's shares are as the DFT code divides it among the atoms, and another division would give other shares.", "zero_of_the_shifts": "The blank only adds HfO₂ to HfO₂, which should shift nothing, yet its vacuum step lies 0.26 ± 0.05 V from that of the stack with no layer, for an unknown cause. So the zero of these shifts is unsure by about that much, and those from the blank were mostly more negative than the measured ones.", "threshold_shift_of_all_cells_V": {"mean": -0.289, "standard_error": 0.069, "cells": 127, "mean_from_the_stack_with_no_layer": -0.021}, "r2SCAN": {"vacuum_step_hafnia_less_silica_eV": -1.058, "slab_gap_eV": 4.335, "highest_filled_state_shares": {"Si": 0.0, "O": 0.95, "Hf": 0.05, "Y": 0.0, "B": 0.0}, "lowest_empty_state_shares": {"Si": 0.03, "O": 0.55, "Hf": 0.13, "Y": 0.28, "B": 0.01}, "threshold_shift_V": -0.783, "largest_force_left_eV_per_angstrom": 0.08, "dopants": {"B": {"effective_coordination_number": 2.99, "oxygen_bond_angstrom": 1.368, "share_of_its_oxygens_on_Si": 0.17, "share_of_its_oxygens_on_Hf": 0.83}, "Y": {"effective_coordination_number": 5.28, "oxygen_bond_angstrom": 2.263, "share_of_its_oxygens_on_Si": 0.41, "share_of_its_oxygens_on_Hf": 0.69}}, "Si_O_Si_bridges": 41, "oxygens_on_one_Si": 14, "O_O_bonds": 0}, "structure_from_the_learned_potentials": {"cell_angstrom": [10.5, 10.5, 29.0], "elements": "Si O O O O Si Si O O O Si O Si O O Si Si O Si Si O O O O O O O Si O O Si O O O O O O O Si O Si Si O O Si O Si O O O O Si O O O O Si O O O Si O O Si O O Si O O Si Si Si O O O O Hf O O Hf Hf O O O O O Hf O O O O O Hf O O O Hf O O O O O O Hf O O Hf Hf Hf O O O O O Hf O O Hf Hf Hf O O Hf O O Hf O O O O Hf Hf O O Hf O Hf O Hf Hf O Hf Hf O Y B O Y O Y O O O O O O B O O Y O Y Y O", "tags": "11111010010010001101010101001101001111001001101010010010000111100101101111211121121112111212112221221111212212122111111222222121212211222212222211111111111111111111", "positions_angstrom": [[6.273, 5.92, 12.377], [6.788, 10.034, 12.026], [0.19, 9.888, 12.06], [10.359, 10.402, 15.417], [7.148, 5.135, 11.289], [1.683, 9.349, 5.871], [9.144, 6.932, 9.578], [3.358, 4.165, 8.467], [4.925, 0.256, 5.628], [8.318, 8.233, 10.224], [9.61, 0.079, 6.055], [5.833, 0.377, 8.095], [3.424, 1.957, 11.31], [0.012, 7.313, 8.747], [5.95, 8.423, 5.299], [5.747, 9.278, 8.365], [8.625, 2.154, 9.943], [3.348, 3.522, 11.737], [7.364, 8.308, 6.143], [6.442, 1.199, 11.988], [2.105, 6.207, 7.714], [1.204, 4.025, 13.019], [8.967, 1.576, 5.877], [9.054, 3.63, 10.397], [4.511, 8.769, 7.42], [5.788, 8.896, 9.934], [7.072, 8.589, 7.727], [4.584, 9.181, 5.826], [9.894, 1.267, 10.424], [1.983, 1.272, 11.67], [1.116, 0.447, 8.176], [4.777, 1.219, 11.957], [8.209, 4.13, 6.567], [3.106, 8.949, 5.148], [4.078, 7.356, 14.77], [3.676, 8.404, 11.963], [6.636, 7.57, 12.195], [3.879, 7.857, 19.254], [8.014, 2.541, 6.799], [8.266, 6.064, 8.468], [6.98, 8.677, 11.027], [0.682, 6.831, 7.343], [0.907, 7.991, 6.264], [9.2, 7.89, 14.615], [2.84, 8.094, 15.494], [1.533, 2.036, 8.161], [9.188, 0.654, 16.211], [8.243, 2.182, 8.371], [1.644, 4.809, 10.176], [2.145, 10.183, 7.183], [6.48, 2.259, 6.392], [0.703, 0.442, 10.999], [10.131, 0.107, 7.613], [10.202, 5.732, 6.687], [4.935, 10.358, 15.251], [7.892, 6.78, 5.974], [8.597, 5.654, 6.918], [3.987, 2.076, 7.201], [8.492, 9.428, 5.736], [9.518, 6.08, 10.929], [2.032, 4.556, 11.766], [3.486, 6.633, 9.86], [7.234, 1.705, 10.685], [5.31, 1.259, 6.833], [0.48, 10.253, 5.177], [3.643, 1.856, 9.723], [3.064, 2.584, 8.399], [1.311, 10.303, 9.635], [4.751, 5.928, 11.968], [2.675, 5.5, 9.034], [3.553, 6.903, 11.479], [8.727, 4.755, 11.487], [3.8, 4.787, 16.206], [1.843, 2.837, 16.537], [1.98, 9.305, 22.038], [6.731, 2.684, 19.214], [0.342, 9.42, 18.588], [9.585, 8.091, 17.755], [8.979, 9.305, 22.037], [6.095, 9.503, 16.653], [1.776, 6.507, 19.802], [3.731, 8.979, 23.851], [5.99, 7.672, 17.53], [0.169, 5.436, 20.247], [8.95, 2.112, 15.488], [1.976, 1.332, 21.837], [0.383, 3.72, 17.671], [5.121, 0.301, 17.84], [3.556, 5.335, 20.072], [5.48, 4.053, 22.037], [0.29, 0.19, 20.184], [8.98, 4.057, 22.04], [5.782, 6.909, 19.487], [7.911, 6.513, 15.834], [3.729, 1.286, 23.791], [0.228, 6.538, 23.802], [3.731, 10.418, 22.32], [6.458, 5.284, 13.845], [7.23, 6.537, 23.796], [1.981, 4.056, 22.035], [0.205, 8.003, 20.084], [5.5, 5.232, 18.185], [3.759, 0.224, 20.284], [5.5, 1.146, 19.651], [0.232, 3.727, 23.85], [7.179, 0.222, 20.162], [5.479, 7.832, 23.427], [0.229, 10.42, 22.321], [7.433, 4.248, 18.2], [7.228, 3.727, 23.852], [9.68, 0.505, 17.802], [0.229, 8.98, 23.85], [8.977, 1.333, 21.84], [1.966, 0.111, 18.118], [3.635, 4.34, 18.2], [1.432, 7.229, 15.469], [0.781, 2.75, 19.372], [9.846, 6.692, 16.359], [9.031, 6.859, 19.715], [8.979, 7.833, 23.428], [8.981, 6.584, 21.843], [3.731, 6.536, 23.799], [5.479, 2.581, 23.426], [5.477, 1.332, 21.84], [0.229, 1.286, 23.793], [2.101, 1.339, 19.749], [7.228, 8.978, 23.851], [9.129, 5.606, 18.027], [5.477, 6.58, 21.843], [1.779, 5.2, 18.148], [8.98, 2.581, 23.426], [1.979, 7.834, 23.431], [8.897, 4.285, 13.025], [7.336, 5.404, 20.028], [0.23, 5.172, 22.328], [5.481, 9.303, 22.035], [3.73, 5.17, 22.326], [7.23, 1.286, 23.798], [7.808, 3.379, 14.452], [7.23, 5.169, 22.325], [1.978, 6.584, 21.846], [1.98, 2.582, 23.423], [7.231, 10.42, 22.324], [3.729, 3.728, 23.851], [5.652, 5.996, 15.888], [3.156, 8.199, 18.18], [3.699, 2.445, 18.832], [3.238, 0.698, 16.492], [2.328, 6.121, 12.246], [0.455, 9.086, 13.94], [9.026, 3.063, 18.051], [2.494, 9.525, 14.799], [6.721, 8.268, 14.842], [6.959, 4.041, 16.203], [7.381, 7.955, 19.795], [0.038, 4.863, 15.911], [7.907, 7.617, 15.001], [6.897, 2.003, 13.311], [1.812, 7.924, 18.225], [5.004, 9.071, 13.499], [7.762, 10.394, 16.309], [1.939, 4.632, 14.956], [8.908, 1.559, 19.617], [3.566, 8.627, 16.929]]}, "structure_after_r2SCAN": {"cell_angstrom": [10.5, 10.5, 29.0], "elements": "Si O O O O Si Si O O O Si O Si O O Si Si O Si Si O O O O O O O Si O O Si O O O O O O O Si O Si Si O O Si O Si O O O O Si O O O O Si O O O Si O O Si O O Si O O Si Si Si O O O O Hf O O Hf Hf O O O O O Hf O O O O O Hf O O O Hf O O O O O O Hf O O Hf Hf Hf O O O O O Hf O O Hf Hf Hf O O Hf O O Hf O O O O Hf Hf O O Hf O Hf O Hf Hf O Hf Hf O Y B O Y O Y O O O O O O B O O Y O Y Y O", "tags": "11111010010010001101010101001101001111001001101010010010000111100101101111211121121112111212112221221111212212122111111222222121212211222212222211111111111111111111", "positions_angstrom": [[6.25, 5.985, 12.279], [6.819, 10.09, 11.982], [0.059, 9.922, 11.951], [10.316, 10.581, 15.328], [7.116, 5.19, 11.19], [1.683, 9.349, 5.871], [9.133, 6.967, 9.556], [3.358, 4.165, 8.467], [4.925, 0.256, 5.628], [8.327, 8.29, 10.178], [9.61, 0.079, 6.055], [5.833, 0.377, 8.095], [3.413, 1.935, 11.299], [0.012, 7.313, 8.747], [5.95, 8.423, 5.299], [5.747, 9.278, 8.365], [8.639, 2.214, 9.928], [3.34, 3.499, 11.729], [7.364, 8.308, 6.143], [6.449, 1.243, 11.96], [2.105, 6.207, 7.714], [1.123, 3.961, 12.921], [8.967, 1.576, 5.877], [9.051, 3.701, 10.347], [4.511, 8.769, 7.42], [5.78, 8.919, 9.936], [7.072, 8.589, 7.727], [4.584, 9.181, 5.826], [9.936, 1.36, 10.368], [1.983, 1.237, 11.672], [1.116, 0.447, 8.176], [4.771, 1.183, 11.934], [8.209, 4.13, 6.567], [3.106, 8.949, 5.148], [3.979, 7.504, 14.614], [3.521, 8.438, 11.89], [6.633, 7.616, 12.136], [3.755, 8.053, 19.071], [8.014, 2.541, 6.799], [8.266, 6.064, 8.468], [7.001, 8.727, 10.999], [0.682, 6.831, 7.343], [0.907, 7.991, 6.264], [9.068, 8.077, 14.457], [2.752, 8.269, 15.318], [1.533, 2.036, 8.161], [9.098, 0.821, 16.06], [8.243, 2.182, 8.371], [1.631, 4.794, 10.15], [2.145, 10.183, 7.183], [6.48, 2.259, 6.392], [0.684, 0.472, 10.96], [10.131, 0.107, 7.613], [10.202, 5.732, 6.687], [4.84, 10.539, 15.06], [7.892, 6.78, 5.974], [8.597, 5.654, 6.918], [3.987, 2.076, 7.201], [8.492, 9.428, 5.736], [9.502, 6.144, 10.916], [2.006, 4.514, 11.728], [3.426, 6.659, 9.853], [7.251, 1.772, 10.678], [5.31, 1.259, 6.833], [0.48, 10.253, 5.177], [3.64, 1.848, 9.717], [3.064, 2.584, 8.399], [1.32, 10.305, 9.627], [4.727, 5.997, 11.891], [2.675, 5.5, 9.034], [3.475, 6.92, 11.468], [8.694, 4.821, 11.428], [3.706, 4.938, 16.018], [1.73, 3.053, 16.38], [1.875, 9.516, 21.831], [6.617, 2.891, 19.06], [0.23, 9.626, 18.385], [9.464, 8.287, 17.571], [8.873, 9.516, 21.83], [5.998, 9.688, 16.465], [1.667, 6.717, 19.595], [3.625, 9.19, 23.644], [5.88, 7.861, 17.355], [0.064, 5.642, 20.031], [8.893, 2.292, 15.381], [1.871, 1.543, 21.63], [0.262, 3.943, 17.509], [5.039, 0.508, 17.629], [3.441, 5.529, 19.873], [5.374, 4.264, 21.83], [0.2, 0.395, 19.98], [8.875, 4.268, 21.833], [5.662, 7.107, 19.304], [7.792, 6.666, 15.656], [3.624, 1.497, 23.584], [0.123, 6.749, 23.594], [3.626, 10.629, 22.113], [6.409, 5.342, 13.741], [7.124, 6.748, 23.589], [1.875, 4.268, 21.828], [0.096, 8.215, 19.89], [5.382, 5.426, 18.007], [3.653, 0.425, 20.073], [5.395, 1.345, 19.451], [0.127, 3.938, 23.643], [7.067, 0.419, 19.952], [5.374, 8.043, 23.22], [0.123, 10.631, 22.114], [7.323, 4.44, 18.052], [7.123, 3.938, 23.645], [9.528, 0.69, 17.656], [0.123, 9.191, 23.643], [8.872, 1.544, 21.633], [1.858, 0.312, 17.898], [3.523, 4.531, 18.011], [1.337, 7.42, 15.307], [0.713, 2.969, 19.181], [9.726, 6.872, 16.192], [8.918, 7.08, 19.523], [8.873, 8.044, 23.22], [8.875, 6.795, 21.636], [3.626, 6.748, 23.592], [5.374, 2.792, 23.219], [5.372, 1.543, 21.633], [0.124, 1.498, 23.586], [1.993, 1.527, 19.541], [7.122, 9.189, 23.644], [9.027, 5.803, 17.841], [5.372, 6.791, 21.636], [1.684, 5.424, 17.929], [8.874, 2.792, 23.219], [1.873, 8.045, 23.224], [8.853, 4.383, 12.965], [7.229, 5.616, 19.841], [0.124, 5.383, 22.121], [5.375, 9.514, 21.828], [3.625, 5.381, 22.118], [7.125, 1.497, 23.59], [7.709, 3.529, 14.365], [7.125, 5.38, 22.118], [1.873, 6.795, 21.639], [1.874, 2.793, 23.216], [7.125, 10.631, 22.116], [3.624, 3.939, 23.644], [5.542, 6.157, 15.735], [3.046, 8.404, 17.989], [3.597, 2.629, 18.613], [3.157, 0.92, 16.304], [2.316, 6.059, 12.264], [0.354, 9.231, 13.859], [8.922, 3.274, 17.911], [2.428, 9.688, 14.595], [6.589, 8.427, 14.688], [6.833, 4.183, 16.082], [7.258, 8.154, 19.624], [-0.089, 5.048, 15.722], [7.78, 7.784, 14.843], [6.837, 2.082, 13.272], [1.7, 8.14, 18.023], [4.874, 9.231, 13.338], [7.674, 10.558, 16.081], [1.828, 4.787, 14.804], [8.79, 1.761, 19.444], [3.475, 8.819, 16.743]]}, "run_times": ["melt and quench of 2 cells with the learned potential PET-MAD, 64 runs (164 atoms): 1,966 to 5,581 s each on 4 vCPUs (AMD EPYC, Intel Xeon).", "r²SCAN relaxation, 127 runs (164 atoms): 121 to 955 s each on 16 vCPUs (AMD EPYC, Intel Xeon).", "HSE06 single point, 4 runs (164 atoms): 541 to 671 s each on 16 vCPUs (AMD EPYC)."]}